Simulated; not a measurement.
{"fragment": "BC", "formula": "BC", "face": "MnP-type RhSi(011)", "about": "Part of a survey of atoms and small clusters of C, B, Si and P, some with N or O, which a precursor or co-reactant might leave in the thermal atomic layer deposition of RhSi on itself. The slab was cut from the crystal at rev-vdW-DF2's lattice (a = 5.570, b = 3.107, c = 6.393 Å), and is 7.0 Å thick, with its lowest 50% of atoms held and Si outermost. In rev-vdW-DF2 it had the lowest surface energy of 38 endings of 9 low-index faces that aren't polar, each in its smallest cell, at chemical potentials midway between those of the film's equilibria with its two neighbouring solids. In rev-vdW-DF2's tests of this slab with Cl, CO and an adatom, a finer k-mesh than the energies' moved an energy of adsorption by up to 0.02 eV (1.2%), and more held layers by 0.05 eV (3.8%), where the percentages are of those energies' mean size. The film is taken to be this form of the crystal, though it may grow in another, or be amorphous.", "method": "Plane-wave PAW DFT. rev-vdW-DF2 made the structures and vibrations, from starts that learned potentials proposed, and r²SCAN+rVV10, optB88-vdW and RPBE are single points on those structures. optB88-vdW is close kin to rev-vdW-DF2, so their agreement shows little, and RPBE has no dispersion, so it binds large fragments too weakly. A star marks what is adsorbed. Each fragment is alone in its cell on a clean face, where a film that grows is crowded and rough. Energies are electronic, with no zero-point energy unless they say so. The slab is Rh48Si48, with its lowest 48 atoms held, in a cell of 1.58 nm² by 22.5 Å, with a dipole correction. Its k-mesh is 2×2 shifted for structures and 2×2 shifted for energies, which are extrapolated from a Gaussian smearing of 0.2 eV. Each energy had a search for lower electronic states. rev-vdW-DF2's also tested for a magnet, and the other methods have spin only where it found one. Free molecules and solids were relaxed in rev-vdW-DF2 too, in cells and meshes of their own, and each method has one cutoff for them and the slab. Atoms count as bonded within 1.22 times the sum of their covalent radii plus 0.1 Å, and hollows of different stacking aren't told apart. Wavenumbers are with the slab held still, so by the reduced mass the stretch of a bond to one of its atoms is too low, by up to about half where that atom is much the lighter.", "search": "The learned potential PET-MAD relaxed 40 starts, which were made by docking it at random sites. It then tried 16 changes to the lowest. Another learned potential relaxed 48 more starts. DFT relaxed 5 of the proposed structures.", "known_errors": ["Against 9 binding energies of H, O and small molecules on Ru, Rh and Ir, derived from measurements, the mean absolute error was 0.33 eV (29% of the mean size) in rev-vdW-DF2, 0.49 (43%) in r²SCAN+rVV10, 0.33 (29%) in optB88-vdW and 0.29 (25%) in RPBE. In rev-vdW-DF2, all of them were too strong. RPBE's error is mostly that of NH₃ and two alkanes, which it binds too weakly or not at all. In rev-vdW-DF2, 7 differences between them of over 0.2 eV (0.61 on average) were 25% off, and 100% had the right sign. So rev-vdW-DF2 missed our pass mark (0.2 eV and 25%, with differences under 50% off and 85% right in sign). Trends between faces are barely tested. No measured case had a halogen, a precursor or a large ligand, or was on Mo or a compound.", "No measured case had B, Si, P, a bare cluster or a C–C scission, and the error in an energy of formation grows with each atom.", "A random 75 early fragments were searched again, about three times as hard and from another seed. In rev-vdW-DF2 that found a state over 0.1 eV lower (3% of a mean formation energy) in 6 of them, by at most 0.8 eV. The larger ones among them had had about 50 to 65 starts on PET-MAD, where later ones have 112."], "formation_energy_eV": {"reaction": "BH3(g) + CH4(g) → BC* + 3.5 H2(g)", "rev-vdW-DF2": 1.94, "r²SCAN+rVV10": 2.05, "optB88-vdW": 1.99, "RPBE": 2.4, "range": "0.46 eV, 22% of their mean size (0.11 eV without RPBE)", "signs": "agree"}, "in_rev-vdW-DF2": {"bonded": "B to 2 Rh and 1 Si; C to 2 Rh and 1 Si", "bonds_to_the_slab_Å": {"B1–Si(s)": [1.87], "B1–Rh(s)": [2.35, 2.47], "C2–Si(s)": [1.74], "C2–Rh(s)": [2.25, 2.43]}, "own_bonds_Å": {"B1–C2": 1.41}, "bader_charge_e": -1.72, "bader_charges_e": {"B1": 0.23, "C2": -1.95}, "work_function_eV": {"clean": 4.84, "with_it": 4.95}, "d_band_centre_of_the_bonded_atoms_when_clean_eV": -2.06, "largest_move_of_a_slab_atom_Å": 0.42, "wavenumbers_cm-1": "174 249 315 480 728 1494", "poses_and_their_eV_above_it_on_the_structures_mesh": [["B to 2 Rh and 1 Si; C to 2 Rh and 1 Si", 0.0], ["B to 3 Rh and 1 Si; C to 2 Rh and 2 Si", 0.08], ["B to 2 Rh and 1 Si; C to 2 Rh and 1 Si", 0.08], ["B to 3 Rh and 2 Si; C to 2 Rh and 1 Si", 0.38]], "structure_Å": "B1 0.00 0.00 1.36; C2 -1.15 -0.80 1.21; Rh(s) -1.37 0.46 -0.64; Rh(s) 0.55 -1.44 -0.41; Si(s) 1.08 1.03 0.24; Si(s) -1.87 -2.05 0.23"}, "run_times": ["a search for a fragment's poses with the learned potential PET-MAD (98 atoms): 230 s on 16 vCPUs (Intel Xeon).", "relaxations with a learned potential, and not DFT (98 atoms): 7 s on one shared H100.", "rev-vdW-DF2 relaxation of a slab, 6 runs (96 to 98 atoms): 34 to 296 s each on 16 vCPUs (AMD EPYC, Intel Xeon).", "rev-vdW-DF2 single point on a slab, with a search for lower electronic states, 4 runs (96 to 98 atoms): 20 to 476 s each on 16 vCPUs (AMD EPYC, Intel Xeon).", "r²SCAN+rVV10 single point on a slab, with a search for lower electronic states, 2 runs (96 to 98 atoms): 98 to 167 s each on 16 vCPUs (AMD EPYC).", "optB88-vdW single point on a slab, with a search for lower electronic states, 2 runs (96 to 98 atoms): 34 to 174 s each on 16 vCPUs (AMD EPYC, Intel Xeon).", "RPBE single point on a slab, with a search for lower electronic states, 2 runs (96 to 98 atoms): 19 to 34 s each on 16 vCPUs (AMD EPYC, Intel Xeon).", "rev-vdW-DF2 force constants of an adsorbate by finite differences in the DFT code (98 atoms): 559 s on 16 vCPUs (Intel Xeon)."]}